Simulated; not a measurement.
{"material": "amorphous SiO₂/largely crystalline HfO₂ with an oxide layer of 75% Ta and 25% Pr", "family": "dipole layers between amorphous silica and largely crystalline hafnia", "design": {"dopant": "Pr", "codopant": "Ta", "share": 75}, "added_cations_1e14_per_cm2": {"Pr": 1.81, "Ta": 5.44}, "method": "Learned potentials made this structure. NEP89 quenched the two films, and PET-MAD relaxed them, and then, with every mass set to 25 u, melted the middle of the stack at 5000 K, held it at 3200 K for 4.5 ps, cooled it to 1400 K in 9 ps and then to 100 K, and relaxed it. r²SCAN in our DFT code at 500 eV (PAW, Γ point, dipole correction) then relaxed it for up to 12 steps, towards 0.12 eV/Å. Atoms tagged 0 stayed where the potentials put them, and those tagged 2 moved as one body. The undoped stacks' and crystalline oxides' values were calculated beforehand in our DFT code, with the same PAW files. A threshold shift is the vacuum step of a blank, which is the same stack with a layer of HfO₂, less this stack's. The learned potential is poor for open 4f shells, so it melted La in place of Pr, and only the DFT relaxation tells the two apart. There Pr is trivalent, with its 4f electrons held in the core, so their levels are left out of the gap.", "check_against_measurements": "This method missed its check: for six elements, differences between mean shifts were 0.32 V off, where 0.25 was allowed and predicting no change gives 0.44. That supports a large change's direction, and not its size. The other quantities are unchecked. No measured shift was compared for Pr.", "limits": "There is no silicon channel, gate metal or fixed charge, and the layer was put at the interface by hand. The potentials have no explicit long-range electrostatics. PET-MAD's energies favour large dipoles more than r²SCAN's do, so it probably exaggerates differences between layers. The slab's free faces can set its gap. The melt's height is fixed by an assumed volume for each oxide, which the added thickness mostly repeats.", "note": "This is one small glass. Its step scatters from glass to glass by 0.6 to 1.2 V, depending on the layer, so only the mean of many is a prediction. A state's shares are as our DFT code divides it among the atoms, and another division would give other shares.", "caution": "Some of these results are doubtful; see the notes after them.", "zero_of_the_shifts": "The blank only adds HfO₂ to HfO₂, which should shift nothing, yet its vacuum step lies 0.26 ± 0.05 V from that of the stack with no layer, for an unknown cause. So the zero of these shifts is unsure by about that much, and those from the blank were mostly more negative than the measured ones. This layer's mean shift is negative from the blank and positive from the stack with no layer, so the calculation doesn't show which way it moves a threshold.", "threshold_shift_of_all_cells_V": {"mean": -0.26, "standard_error": 0.074, "cells": 127, "mean_from_the_stack_with_no_layer": 0.009}, "r2SCAN": {"vacuum_step_hafnia_less_silica_eV": -0.009, "slab_gap_eV": 3.133, "highest_filled_state_shares": {"O": 0.95, "Si": 0.0, "Hf": 0.05, "Pr": 0.0, "Ta": 0.0}, "lowest_empty_state_shares": {"O": 0.35, "Si": 0.02, "Hf": 0.0, "Pr": 0.0, "Ta": 0.62}, "threshold_shift_V": -2.377, "largest_force_left_eV_per_angstrom": 1.693, "dopants": {"Pr": {"effective_coordination_number": 5.33, "oxygen_bond_angstrom": 2.43, "share_of_its_oxygens_on_Si": 0.27, "share_of_its_oxygens_on_Hf": 0.73}, "Ta": {"effective_coordination_number": 4.69, "oxygen_bond_angstrom": 1.914, "share_of_its_oxygens_on_Si": 0.42, "share_of_its_oxygens_on_Hf": 0.33}}, "Si_O_Si_bridges": 42, "oxygens_on_one_Si": 12, "O_O_bonds": 0}, "structure_from_the_learned_potentials": {"cell_angstrom": [10.5, 10.5, 30.0], "elements": "O Si Si Si O O O Si O O O Si Si O Si O Si Si Si O Si O O Si O O O Si Si O O O O O Si O O Si O O Si O O O O Si O O Si O O O O Si O Si O O O Si Si O O Si O O O O O O O O Hf O O Hf O O O O Hf O O Hf Hf O Hf O O O Hf O Hf O O O O O Hf O Hf O O O Hf O O Hf O O Hf Hf O O Hf O O O O Hf Hf O O O O Hf O Hf O O Hf O O O Hf O O O Hf O Hf O O Hf O Pr O O O O Pr O Ta O O O O Ta O Ta O O O Ta Ta O O O O Ta", "tags": "11100011111001000110111001011001110001011000001100101011000001110010000121212211121221122211111221212111221211112122221122111122221211222222112111111111111111111111111111", "positions_angstrom": [[2.91, 2.44, 12.4], [3.441, 3.855, 11.722], [6.676, 6.985, 9.284], [1.159, 3.825, 6.161], [6.919, 7.622, 6.177], [6.469, 1.469, 6.399], [9.8, 4.292, 10.102], [8.167, 4.324, 10.357], [1.967, 7.211, 14.217], [4.99, 4.103, 12.177], [4.781, 9.709, 11.362], [8.874, 3.632, 6.487], [10.361, 4.846, 8.662], [2.357, 1.092, 14.817], [3.841, 4.795, 5.965], [1.033, 4.197, 7.748], [7.846, 0.888, 7.076], [6.956, 1.321, 9.995], [4.022, 0.075, 10.212], [4.77, 3.497, 5.566], [6.3, 7.117, 14.395], [10.358, 0.148, 10.863], [3.466, 7.67, 12.063], [8.081, 8.376, 7.061], [1.217, 0.791, 8.398], [5.908, 5.587, 14.183], [1.856, 8.238, 7.579], [4.855, 9.431, 15.018], [0.898, 10.339, 9.67], [8.982, 2.022, 6.78], [10.392, 9.069, 9.031], [7.854, 7.04, 14.953], [5.76, 7.438, 10.529], [6.027, 7.889, 12.983], [2.26, 1.358, 7.295], [3.602, 4.779, 7.564], [3.718, 9.927, 8.789], [0.096, 10.39, 12.435], [2.317, 4.683, 5.373], [7.434, 0.636, 11.406], [1.845, 2.045, 13.639], [7.567, 8.204, 8.62], [1.594, 2.268, 6.147], [10.159, 4.002, 5.535], [4.715, 6.122, 5.644], [6.066, 3.047, 6.449], [2.506, 4.985, 12.439], [5.276, 1.178, 9.948], [0.318, 7.854, 8.055], [0.245, 6.421, 8.828], [1.167, 9.186, 12.834], [8.157, 9.908, 6.52], [4.447, 10.104, 16.407], [4.162, 3.597, 8.507], [0.552, 1.3, 13.009], [4.999, 8.152, 11.737], [7.372, 3.883, 5.925], [3.384, 2.216, 8.108], [7.768, 0.681, 8.661], [3.17, 9.232, 7.412], [5.41, 7.195, 6.653], [3.674, 3.865, 10.07], [7.519, 5.672, 9.718], [2.534, 8.345, 13.234], [5.585, 6.609, 8.168], [2.811, 0.039, 6.519], [2.361, 0.065, 10.588], [9.612, 7.793, 6.934], [8.996, 4.578, 7.809], [4.389, 8.449, 6.722], [5.712, 3.369, 8.021], [3.584, 9.284, 14.042], [4.256, 0.099, 24.198], [1.56, 6.972, 19.016], [5.729, 0.1, 22.814], [2.785, 0.105, 20.177], [2.964, 8.856, 24.571], [8.249, 7.098, 22.619], [6.446, 1.594, 17.22], [7.168, 8.932, 20.964], [0.366, 1.872, 19.116], [8.252, 3.599, 22.62], [9.477, 8.52, 19.808], [4.256, 3.599, 24.201], [6.841, 5.352, 23.105], [4.731, 0.302, 19.709], [0.339, 5.473, 18.32], [5.724, 7.1, 22.811], [0.157, 1.849, 24.622], [0.157, 8.85, 24.624], [2.649, 0.518, 16.757], [9.486, 5.737, 19.971], [8.554, 3.766, 20.447], [6.971, 1.897, 21.009], [1.739, 5.318, 21.031], [3.003, 0.1, 22.613], [5.404, 8.848, 24.627], [2.097, 8.826, 20.959], [9.508, 3.599, 24.202], [4.525, 7.344, 19.41], [1.59, 5.354, 23.099], [9.43, 1.841, 20.593], [7.911, 3.986, 14.658], [2.698, 9.463, 18.462], [1.594, 1.851, 23.098], [0.472, 7.102, 22.809], [4.253, 5.315, 20.771], [6.844, 1.849, 23.107], [4.587, 3.187, 19.482], [7.62, 0.229, 18.902], [6.059, 1.863, 19.259], [8.161, 7.131, 20.449], [5.728, 3.6, 22.814], [7.083, 5.336, 21.019], [1.593, 8.852, 23.097], [0.478, 0.101, 22.808], [0.155, 5.351, 24.624], [5.402, 5.351, 24.627], [6.975, 6.881, 18.851], [2.954, 3.75, 20.499], [9.506, 7.1, 24.201], [8.254, 0.093, 22.621], [1.915, 1.941, 20.907], [0.916, 9.82, 16.679], [9.259, 4.896, 17.055], [8.726, 10.371, 20.524], [3.001, 3.602, 22.617], [9.511, 0.097, 24.2], [8.215, 5.352, 24.575], [8.217, 1.852, 24.576], [0.72, 8.744, 18.53], [2.961, 5.356, 24.57], [3.499, 2.484, 16.701], [1.542, 5.178, 16.394], [6.842, 8.85, 23.104], [2.997, 7.109, 22.615], [0.476, 3.602, 22.809], [2.965, 1.852, 24.57], [4.253, 7.101, 24.199], [5.405, 1.849, 24.627], [2.93, 6.965, 20.516], [10.227, 3.713, 19.189], [8.215, 8.849, 24.577], [5.697, 5.314, 19.349], [0.335, 10.436, 19.716], [10.066, 8.572, 15.348], [5.454, 7.969, 15.489], [9.173, 9.97, 13.152], [7.433, 2.904, 10.061], [7.145, 3.713, 19.037], [5.726, 8.902, 18.438], [10.289, 7.369, 17.244], [8.106, 0.824, 16.857], [3.537, 4.759, 15.027], [9.705, 1.522, 17.516], [8.316, 1.213, 14.939], [6.529, 2.226, 13.292], [7.475, 0.583, 13.378], [1.222, 3.428, 14.213], [8.83, 5.383, 15.386], [10.336, 5.777, 14.43], [2.221, 1.396, 18.517], [2.184, 4.287, 18.614], [3.275, 4.265, 16.936], [6.568, 4.09, 13.173], [4.795, 5.152, 17.535], [6.079, 10.175, 14.205], [8.177, 9.503, 16.53], [7.905, 4.567, 11.968], [1.874, 5.212, 14.338]]}, "structure_after_r2SCAN": {"cell_angstrom": [10.5, 10.5, 30.0], "elements": "O Si Si Si O O O Si O O O Si Si O Si O Si Si Si O Si O O Si O O O Si Si O O O O O Si O O Si O O Si O O O O Si O O Si O O O O Si O Si O O O Si Si O O Si O O O O O O O O Hf O O Hf O O O O Hf O O Hf Hf O Hf O O O Hf O Hf O O O O O Hf O Hf O O O Hf O O Hf O O Hf Hf O O Hf O O O O Hf Hf O O O O Hf O Hf O O Hf O O O Hf O O O Hf O Hf O O Hf O Pr O O O O Pr O Ta O O O O Ta O Ta O O O Ta Ta O O O O Ta", "tags": "11100011111001000110111001011001110001011000001100101011000001110010000121212211121221122211111221212111221211112122221122111122221211222222112111111111111111111111111111", "positions_angstrom": [[3.023, 2.635, 12.288], [3.567, 4.066, 11.703], [6.67, 6.995, 9.287], [1.159, 3.825, 6.161], [6.919, 7.622, 6.177], [6.469, 1.469, 6.399], [9.804, 4.3, 10.098], [8.17, 4.348, 10.363], [2.027, 7.469, 14.241], [5.061, 4.394, 12.289], [4.864, 9.771, 11.31], [8.874, 3.632, 6.487], [10.361, 4.846, 8.662], [2.634, 1.304, 14.626], [3.841, 4.795, 5.965], [1.033, 4.197, 7.748], [7.846, 0.888, 7.076], [6.968, 1.375, 9.956], [4.052, 0.116, 10.189], [4.77, 3.497, 5.566], [6.53, 7.355, 14.366], [10.416, 0.229, 10.85], [3.48, 7.835, 12.066], [8.081, 8.376, 7.061], [1.217, 0.791, 8.398], [6.423, 5.75, 14.435], [1.856, 8.238, 7.579], [5.09, 9.613, 14.974], [0.92, 10.349, 9.669], [8.982, 2.022, 6.78], [10.392, 9.069, 9.031], [8.155, 7.531, 14.638], [5.726, 7.455, 10.498], [6.046, 7.898, 12.929], [2.26, 1.358, 7.295], [3.602, 4.779, 7.564], [3.718, 9.927, 8.789], [0.23, 10.575, 12.423], [2.317, 4.683, 5.373], [7.521, 0.715, 11.332], [1.989, 2.255, 13.533], [7.567, 8.204, 8.62], [1.594, 2.268, 6.147], [10.159, 4.002, 5.535], [4.715, 6.122, 5.644], [6.066, 3.047, 6.449], [2.534, 5.192, 12.28], [5.29, 1.229, 9.901], [0.318, 7.854, 8.055], [0.245, 6.421, 8.828], [1.33, 9.437, 12.867], [8.157, 9.908, 6.52], [4.839, 10.487, 16.273], [4.162, 3.597, 8.507], [0.675, 1.518, 12.918], [5.027, 8.214, 11.714], [7.372, 3.883, 5.925], [3.384, 2.216, 8.108], [7.768, 0.681, 8.661], [3.17, 9.232, 7.412], [5.41, 7.195, 6.653], [3.828, 3.958, 10.063], [7.537, 5.706, 9.727], [2.654, 8.566, 13.276], [5.585, 6.609, 8.168], [2.811, 0.039, 6.519], [2.398, 0.108, 10.57], [9.612, 7.793, 6.934], [8.996, 4.578, 7.809], [4.389, 8.449, 6.722], [5.712, 3.369, 8.021], [3.773, 9.434, 14.067], [4.703, 0.702, 23.907], [2.049, 7.43, 18.701], [6.175, 0.703, 22.522], [3.23, 0.697, 19.914], [3.41, 9.459, 24.279], [8.695, 7.701, 22.327], [6.86, 2.143, 16.965], [7.602, 9.51, 20.633], [0.786, 2.522, 18.822], [8.698, 4.202, 22.329], [9.981, 9.082, 19.712], [4.703, 4.202, 23.909], [7.287, 5.955, 22.813], [5.177, 0.854, 19.446], [0.622, 6.018, 18.072], [6.17, 7.703, 22.52], [0.604, 2.452, 24.33], [0.603, 9.453, 24.332], [3.001, 0.884, 16.59], [9.935, 6.236, 19.815], [8.874, 4.302, 20.146], [7.408, 2.584, 20.699], [2.181, 5.914, 20.745], [3.45, 0.703, 22.321], [5.851, 9.451, 24.335], [2.475, 9.399, 20.64], [9.955, 4.202, 23.91], [5.003, 7.928, 19.13], [2.036, 5.956, 22.808], [9.917, 2.46, 20.351], [8.185, 3.908, 14.582], [3.114, 9.986, 18.246], [2.04, 2.454, 22.806], [0.919, 7.705, 22.517], [4.678, 5.881, 20.434], [7.29, 2.452, 22.815], [4.889, 3.669, 19.168], [8.099, 0.869, 18.686], [6.433, 2.473, 18.971], [8.62, 7.689, 20.19], [6.175, 4.203, 22.522], [7.471, 5.935, 20.717], [2.039, 9.455, 22.805], [0.924, 0.704, 22.516], [0.601, 5.954, 24.332], [5.848, 5.954, 24.335], [7.468, 7.459, 18.555], [3.36, 4.326, 20.241], [9.953, 7.703, 23.909], [8.701, 0.696, 22.329], [2.33, 2.521, 20.626], [1.277, 10.18, 16.493], [9.411, 5.687, 16.718], [9.24, 10.97, 20.282], [3.448, 4.205, 22.325], [9.958, 0.7, 23.908], [8.661, 5.955, 24.283], [8.664, 2.455, 24.284], [1.16, 9.251, 18.395], [3.408, 5.958, 24.279], [3.833, 2.917, 16.395], [1.72, 5.514, 16.205], [7.288, 9.453, 22.812], [3.443, 7.712, 22.323], [0.922, 4.205, 22.517], [3.411, 2.455, 24.278], [4.7, 7.704, 23.908], [5.851, 2.452, 24.335], [3.388, 7.55, 20.21], [10.328, 4.226, 18.665], [8.661, 9.452, 24.285], [6.101, 5.978, 19.013], [0.712, 11.054, 19.397], [10.229, 8.902, 15.326], [5.665, 8.159, 15.477], [9.329, 10.101, 13.111], [7.432, 2.956, 9.992], [7.455, 4.325, 18.719], [6.329, 9.53, 18.264], [10.581, 7.883, 17.265], [8.515, 1.333, 16.662], [3.689, 5.131, 14.805], [10.174, 2.012, 17.171], [8.576, 1.482, 14.692], [6.503, 2.304, 13.213], [7.633, 0.745, 13.284], [1.393, 3.618, 14.166], [8.816, 5.647, 15.021], [10.412, 5.938, 14.156], [2.613, 1.881, 18.25], [2.385, 4.612, 18.397], [3.542, 4.668, 16.734], [6.662, 4.151, 13.263], [5.031, 5.624, 17.294], [6.332, 10.207, 14.081], [8.417, 9.972, 16.477], [7.93, 4.557, 11.966], [1.94, 5.442, 14.202]]}, "notes_on_the_results": {"known_limit": "Where our DFT code holds a lanthanide's 4f shell in the core, it uses pslibrary's PAW files with an added f projector. That projector was set by agreement with VASP, so a repeat in VASP isn't wholly independent. "}, "run_times": ["melt and quench of 2 cells with the learned potential PET-MAD, 64 runs (170 atoms): 3,091 to 5,997 s each on 4 vCPUs (AMD EPYC, Intel Xeon).", "r²SCAN relaxation in our DFT code, 128 runs (170 atoms): 136 to 836 s each on 16 vCPUs (AMD EPYC, Intel Xeon).", "HSE06 single point in our DFT code, 4 runs (170 atoms): 491 to 578 s each on 16 vCPUs (AMD EPYC)."]}